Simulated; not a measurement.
{"formula": "Sr2Pt4Ga3Ge", "space_group": "P-4m2", "property": "orbital make-up of the electronic states", "method": {"name": "r²SCAN, with Löwdin's projections of the states", "program": "our DFT code", "known_error": "In our tests on 61 crystals, our DFT code and VASP agreed within 0.05 eV on a centre and 1 point on a share nine times in ten, but another choice of orbitals often changes a share by 10 to 60% of itself, and typically moves a centre by 0.1 eV, or by 0.3 for an early metal's d and 0.7 for a metal's p."}, "notes": ["Our DFT code projects the states on free atoms' orbitals, made orthogonal by Löwdin's method, and our own script averages over energy, so counts and shares are approximate.", "A shell's centre is the mean energy of the middle 80% of its filled states, over all its element's atoms, and its marks are the means around their 10% and 90% points. Its count includes its share of the bonds, so a formally empty shell has one too.", "Energies are from the Fermi level, and states are counted down to −12 eV, or −17 for Ga 4s, Ga 4p, Ge 4s and Ge 4p. A shell may have gaps between its marks, so its centre is a mean and needn't be a level. Weight in a distant band can pull a mark far out, and the centre too.", "Densities of states are of both spins, and are converged to about 5%, except beside narrow peaks and in dips. Those at the Fermi level are averaged over about 0.1 eV, so beside a steep edge they take in its tail.", "The rest of the states lies in shells that aren't named, such as most elements' outer s, or in no orbital, as between the atoms. Most metals' empty p shells aren't projected on, so their neighbours' counts and shares take in part of that weight.", "The empty d shell of Sr is projected on for the shares, and not for the counts.", "The d shell of Sr is wide enough to take in part of the neighbours' states, so its weight at the Fermi level can be too high.", "These states are calculated without spin–orbit coupling, which would split Pt 5d."], "structure": {"cell": {"a": 4.45, "c": 9.978}, "sites": [["Sr", "2g", 0, 0.5, 0.248], ["Pt", "1a", 0, 0, 0], ["Pt", "1b", 0.5, 0.5, 0], ["Pt", "2g", 0, 0.5, 0.6239], ["Ga", "1c", 0.5, 0.5, 0.5], ["Ga", "2g", 0, 0.5, 0.8767], ["Ge", "1d", 0, 0, 0.5]], "relaxed_in": "r²SCAN", "starting_structure": "a calculated one from the Alexandria database"}, "values": {"filled_shells": {"Pt 5d": {"electrons_per_atom": 9.1, "centre_eV": -3.54, "lower_mark_eV": -5.2, "upper_mark_eV": -2.1}, "Ga 4s": {"electrons_per_atom": 1.3, "centre_eV": -6.76, "lower_mark_eV": -8.8, "upper_mark_eV": -1.4}, "Ga 4p": {"electrons_per_atom": 2.3, "centre_eV": -3.39, "lower_mark_eV": -6.4, "upper_mark_eV": -0.5}, "Ge 4s": {"electrons_per_atom": 1.5, "centre_eV": -8.82, "lower_mark_eV": -10.6, "upper_mark_eV": -2.4}, "Ge 4p": {"electrons_per_atom": 2.9, "centre_eV": -3.45, "lower_mark_eV": -6.7, "upper_mark_eV": -0.4}}, "states_at_the_fermi_level_per_eV_per_atom": 0.46, "mean_states_per_eV_per_atom_in_ranges_from_the_fermi_level": {"−1.5 to 0 eV": 0.39, "−0.3 to 0 eV": 0.5, "0 to 0.3 eV": 0.42, "0 to 1.5 eV": 0.4}, "shares_at_the_fermi_level_percent": {"Pt 5d": 29, "Ga 4p": 25, "Sr 4d": 17, "Ge 4p": 13, "Ga 4s": 5, "Ge 4s": 1, "the rest": 10}, "states_at_the_fermi_level_per_eV_per_atom_of_its_element": {"Sr 4d": 0.38, "Pt 5d": 0.33, "Ga 4s": 0.081, "Ga 4p": 0.39, "Ge 4s": 0.032, "Ge 4p": 0.58}}, "ground_state": {"method": "r²SCAN", "program": "our DFT code", "energy_above_hull_meV_per_atom": 4, "magnetic_order": "none"}, "notes_on_the_results": {"notes": ["Within 1.5 eV of the Fermi level the density of states, per eV and atom and averaged over about 0.1 eV, is highest (0.52) at −0.10 eV. Within 1.5 eV of the Fermi level it is lowest (0.26) at −1.25 eV."]}, "run_times": {"this_property": ["Our DFT code, r²SCAN single point with density of states, 2 runs (10 atoms, 256 k-points, 1,575-point k-mesh for the density of states): 29 to 31 s each on 16 vCPUs (AMD EPYC).", "Of these, the runs added for the analysis of the shells (methods run: r²SCAN) used 7.7 vCPU-minutes.", "Of these, the runs added for the analysis of the Fermi level (methods run: r²SCAN) used 8.3 vCPU-minutes.", "A calculation may also rest on runs that weren't added for it."]}}